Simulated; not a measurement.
{"material": "Ge/Si₀.₄₃₇₅Ge₀.₅₆₂₅ on Ge(001)", "family": "junctions of silicon, germanium and tin", "design": {"substrate": "Ge", "face": "001", "first": "Ge", "second": "Si0.4375Ge0.5625"}, "junction": "Ge/Si₀.₄₃₇₅Ge₀.₅₆₂₅ on Ge(001)", "substrate": "Ge", "face": "001", "method": "VASP. Each layer is strained to the substrate's lattice and relaxed in r²SCAN+rVV10. Its band edges are HSE06's, plus the shift that spin–orbit coupling gives the valence edge in r²SCAN. A superlattice of the two, relaxed in r²SCAN, lines them up. An alloy's conduction edge is the centre of its lowest unfolded valley. Its valence edge comes from the centre of its cell's three top levels, split again by the standard three-band formula, with its parents' calculated splitting under this strain and the cell's own strength of spin–orbit coupling.", "check_against_measurements": {"summary": "Against 19 measured junctions on (001), the barrier for holes missed by 0.10 eV on average, which passed narrowly. Most were measured by only one laboratory each, 17 have pure silicon as one side, and only three differ in tin, by up to 10%. The four barriers for electrons all join silicon to alloys with at most 35% germanium, so those in germanium-rich or tin alloys are unchecked, as are junctions of germanium with its tin alloys, the (110) face and the gaps.", "properties": {"barrier for holes": {"bar": "met", "least_change_taken_as_resolved": "0.2 eV"}, "barrier for electrons": {"bar": "missed, with only four measured junctions against the six needed, though those were 0.05 eV off on average", "least_change_taken_as_resolved": "0.2 eV"}}}, "limits": "The atoms are at rest and the interfaces abrupt. Each layer is taken as coherent and uniform, whether or not it could be grown so. This method's gaps are mostly too small, by up to about 0.3 eV in cubic III–V compounds, 0.5 in cubic II–VI ones and 0.9 in ZnO, so it can close a narrow gap that is really open. Against the centre of the top levels in cells of 256 atoms, in r²SCAN without spin–orbit coupling, an alloy's valence edge was mostly within 0.04 eV, but up to 0.12 too low in alloys of very unlike anions, whose highest, partly localised level lay up to 0.18 above it. The small cell also mixes the valleys, so the conduction edge can lie 0.3 eV above the cell's lowest level, and is then uncertain by about 0.1.", "definition": "A barrier is the step in energy that a carrier meets in passing from the first layer into the second, as the mean of the superlattice's two interfaces. For electrons it is the second layer's conduction edge less the first's, and for holes the first layer's valence edge less the second's.", "barriers_eV": {"HSE06": {"electrons": -0.274, "holes": 0.186}, "HSE06 with spin–orbit coupling": {"electrons": -0.274, "holes": 0.258}}, "alignment_as_calculated": "of type II, with electrons in the second layer and holes in the first, whose edges lie 0.44 eV apart", "first_layer": {"material": "Ge", "cell": "four atoms", "unstrained_a_by_Vegards_law_A": 5.65, "mean_strain_in_plane_percent": 0.0, "strain_along_growth_axis_percent": 0.0, "mean_tensile_stress_in_plane_GPa": -0.0, "mean_bond_lengths_A": {"Ge–Ge": 2.447}, "band_gap_eV": {"HSE06": 0.812, "HSE06 with spin–orbit coupling": 0.716}, "HSE06_valleys_above_conduction_edge_eV": {"L": [-0.0, -0.0, 0.0, 0.0], "Γ": [0.09], "Δ": [0.24, 0.24, 0.24], "X": [0.44, 0.44, 0.44]}, "r2SCAN_splitting_of_top_two_valence_bands_eV": 0.0, "structure_before_relaxing": {"cell_A": [[3.995, 0.0, 0.0], [0.0, 3.995, 0.0], [0.0, 0.0, 5.65]], "symbols": ["Ge", "Ge", "Ge", "Ge"], "positions_A": [[0.0, 0.0, 0.706], [1.998, 0.0, 2.119], [1.998, 1.998, 3.531], [0.0, 1.998, 4.944]]}, "structure_after_relaxing": {"cell_A": [[3.995, 0.0, 0.0], [0.0, 3.995, 0.0], [0.0, 0.0, 5.65]], "symbols": ["Ge", "Ge", "Ge", "Ge"], "positions_A": [[0.0, 0.0, 0.706], [1.998, 0.0, 2.119], [1.998, 1.998, 3.531], [0.0, 1.998, 4.944]]}}, "second_layer": {"material": "Si0.4375Ge0.5625", "cell": "one special quasirandom structure of 32 atoms", "unstrained_a_by_Vegards_law_A": 5.555, "mean_strain_in_plane_percent": 1.71, "strain_along_growth_axis_percent": -1.52, "mean_tensile_stress_in_plane_GPa": 2.9, "mean_bond_lengths_A": {"Ge–Ge": 2.457, "Si–Ge": 2.416, "Si–Si": 2.376}, "band_gap_eV": {"HSE06": 0.724, "HSE06 with spin–orbit coupling": 0.699}, "HSE06_valleys_above_conduction_edge_eV": {"Δ": [0.32, 0.32, 0.0], "X": [0.43, 0.44, 0.15], "L": [0.41, 0.43, 0.43, 0.4], "Γ": [1.2]}, "splitting_of_top_two_valence_bands_from_its_parents_under_this_strain_eV": 0.185, "small_cells_own_highest_level_above_the_valence_edge_eV": -0.004, "structure_before_relaxing": {"cell_A": [[7.99, 0.0, 0.0], [0.0, 7.99, 0.0], [0.0, 0.0, 10.934]], "symbols": ["Si", "Ge", "Ge", "Si", "Si", "Si", "Ge", "Si", "Ge", "Ge", "Si", "Si", "Ge", "Ge", "Si", "Ge", "Ge", "Si", "Ge", "Si", "Ge", "Si", "Ge", "Ge", "Ge", "Ge", "Si", "Ge", "Ge", "Si", "Si", "Ge"], "positions_A": [[0.0, 0.0, 0.683], [1.998, 0.0, 2.05], [1.998, 1.998, 3.417], [0.0, 1.998, 4.784], [0.0, 0.0, 6.151], [1.998, 0.0, 7.517], [1.998, 1.998, 8.884], [0.0, 1.998, 10.251], [0.0, 3.995, 0.683], [1.998, 3.995, 2.05], [1.998, 5.993, 3.417], [0.0, 5.993, 4.784], [0.0, 3.995, 6.151], [1.998, 3.995, 7.517], [1.998, 5.993, 8.884], [0.0, 5.993, 10.251], [3.995, 0.0, 0.683], [5.993, 0.0, 2.05], [5.993, 1.998, 3.417], [3.995, 1.998, 4.784], [3.995, 0.0, 6.151], [5.993, 0.0, 7.517], [5.993, 1.998, 8.884], [3.995, 1.998, 10.251], [3.995, 3.995, 0.683], [5.993, 3.995, 2.05], [5.993, 5.993, 3.417], [3.995, 5.993, 4.784], [3.995, 3.995, 6.151], [5.993, 3.995, 7.517], [5.993, 5.993, 8.884], [3.995, 5.993, 10.251]]}, "structure_after_relaxing": {"cell_A": [[7.99, 0.0, 0.0], [0.0, 7.99, 0.0], [0.0, 0.0, 10.941]], "symbols": ["Si", "Ge", "Ge", "Si", "Si", "Si", "Ge", "Si", "Ge", "Ge", "Si", "Si", "Ge", "Ge", "Si", "Ge", "Ge", "Si", "Ge", "Si", "Ge", "Si", "Ge", "Ge", "Ge", "Ge", "Si", "Ge", "Ge", "Si", "Si", "Ge"], "positions_A": [[-0.03, 0.013, 0.684], [1.964, -0.023, 2.058], [1.991, 1.989, 3.477], [-0.008, 1.966, 4.831], [-0.001, -0.014, 6.154], [1.965, -0.022, 7.505], [1.959, 1.958, 8.893], [-0.009, 1.964, 10.279], [-0.0, 3.979, 0.656], [1.984, 4.018, 2.086], [1.961, 6.002, 3.445], [-0.006, 6.027, 4.776], [-0.031, 4.01, 6.126], [1.984, 4.017, 7.532], [1.988, 6.03, 8.861], [-0.009, 6.027, 10.222], [4.026, -0.017, 0.711], [6.027, -0.022, 2.057], [6.001, 1.959, 3.448], [4.003, 1.985, 4.806], [3.995, 0.015, 6.182], [6.025, -0.023, 7.503], [6.032, 1.989, 8.862], [4.004, 1.985, 10.254], [3.995, 4.013, 0.684], [6.006, 4.019, 2.084], [6.031, 6.03, 3.418], [4.003, 6.006, 4.749], [4.025, 3.98, 6.154], [6.006, 4.017, 7.529], [6.002, 6.0, 8.833], [4.002, 6.007, 10.192]]}}, "superlattice_before_relaxing": {"cell_A": [[7.99, 0.0, 0.0], [0.0, 7.99, 0.0], [0.0, 0.0, 33.361]], "symbols": ["Ge", "Ge", "Ge", "Ge", "Ge", "Ge", "Ge", "Ge", "Ge", "Ge", "Ge", "Ge", "Ge", "Ge", "Ge", "Ge", "Ge", "Ge", "Ge", "Ge", "Ge", "Ge", "Ge", "Ge", "Ge", "Ge", "Ge", "Ge", "Ge", "Ge", "Ge", "Ge", "Ge", "Ge", "Ge", "Ge", "Ge", "Ge", "Ge", "Ge", "Ge", "Ge", "Ge", "Ge", "Ge", "Ge", "Ge", "Ge", "Si", "Ge", "Ge", "Si", "Si", "Si", "Ge", "Si", "Ge", "Ge", "Si", "Si", "Ge", "Ge", "Si", "Ge", "Ge", "Si", "Ge", "Si", "Ge", "Si", "Ge", "Ge", "Ge", "Ge", "Si", "Ge", "Ge", "Si", "Si", "Ge", "Si", "Ge", "Ge", "Si", "Ge", "Ge", "Si", "Si", "Ge", "Si", "Ge", "Si", "Ge", "Ge", "Si", "Ge"], "positions_A": [[7.99, 7.99, 0.706], [1.998, 7.99, 2.119], [1.998, 1.998, 3.531], [7.99, 1.998, 4.944], [7.99, 7.99, 6.356], [1.998, 7.99, 7.769], [1.998, 1.998, 9.181], [7.99, 1.998, 10.594], [7.99, 7.99, 12.006], [1.998, 7.99, 13.419], [1.998, 1.998, 14.831], [7.99, 1.998, 16.244], [7.99, 3.995, 0.706], [1.998, 3.995, 2.119], [1.998, 5.993, 3.531], [7.99, 5.993, 4.944], [7.99, 3.995, 6.356], [1.998, 3.995, 7.769], [1.998, 5.993, 9.181], [7.99, 5.993, 10.594], [7.99, 3.995, 12.006], [1.998, 3.995, 13.419], [1.998, 5.993, 14.831], [7.99, 5.993, 16.244], [3.995, 7.99, 0.706], [5.993, 7.99, 2.119], [5.993, 1.998, 3.531], [3.995, 1.998, 4.944], [3.995, 7.99, 6.356], [5.993, 7.99, 7.769], [5.993, 1.998, 9.181], [3.995, 1.998, 10.594], [3.995, 7.99, 12.006], [5.993, 7.99, 13.419], [5.993, 1.998, 14.831], [3.995, 1.998, 16.244], [3.995, 3.995, 0.706], [5.993, 3.995, 2.119], [5.993, 5.993, 3.531], [3.995, 5.993, 4.944], [3.995, 3.995, 6.356], [5.993, 3.995, 7.769], [5.993, 5.993, 9.181], [3.995, 5.993, 10.594], [3.995, 3.995, 12.006], [5.993, 3.995, 13.419], [5.993, 5.993, 14.831], [3.995, 5.993, 16.244], [7.961, 0.013, 17.634], [1.964, 7.967, 19.008], [1.991, 1.989, 20.427], [7.983, 1.966, 21.781], [7.989, 7.977, 23.104], [1.965, 7.968, 24.455], [1.959, 1.958, 25.843], [7.981, 1.964, 27.229], [7.99, 3.979, 17.606], [1.984, 4.018, 19.036], [1.961, 6.002, 20.395], [7.984, 6.027, 21.726], [7.959, 4.01, 23.076], [1.984, 4.017, 24.482], [1.988, 6.03, 25.811], [7.982, 6.027, 27.172], [4.026, 7.973, 17.661], [6.027, 7.968, 19.007], [6.001, 1.959, 20.398], [4.003, 1.985, 21.756], [3.995, 0.015, 23.132], [6.025, 7.967, 24.453], [6.032, 1.989, 25.812], [4.004, 1.985, 27.204], [3.995, 4.013, 17.634], [6.006, 4.019, 19.034], [6.031, 6.03, 20.368], [4.003, 6.006, 21.699], [4.025, 3.98, 23.104], [6.006, 4.017, 24.479], [6.002, 6.0, 25.783], [4.002, 6.007, 27.142], [7.961, 0.013, 28.575], [1.964, 7.967, 29.948], [1.991, 1.989, 31.368], [7.983, 1.966, 32.722], [7.99, 3.979, 28.547], [1.984, 4.018, 29.976], [1.961, 6.002, 31.335], [7.984, 6.027, 32.667], [4.026, 7.973, 28.602], [6.027, 7.968, 29.948], [6.001, 1.959, 31.339], [4.003, 1.985, 32.697], [3.995, 4.013, 28.574], [6.006, 4.019, 29.975], [6.031, 6.03, 31.309], [4.003, 6.006, 32.64]]}, "superlattice_after_relaxing": {"cell_A": [[7.99, 0.0, 0.0], [0.0, 7.99, 0.0], [0.0, 0.0, 33.361]], "symbols": ["Ge", "Ge", "Ge", "Ge", "Ge", "Ge", "Ge", "Ge", "Ge", "Ge", "Ge", "Ge", "Ge", "Ge", "Ge", "Ge", "Ge", "Ge", "Ge", "Ge", "Ge", "Ge", "Ge", "Ge", "Ge", "Ge", "Ge", "Ge", "Ge", "Ge", "Ge", "Ge", "Ge", "Ge", "Ge", "Ge", "Ge", "Ge", "Ge", "Ge", "Ge", "Ge", "Ge", "Ge", "Ge", "Ge", "Ge", "Ge", "Si", "Ge", "Ge", "Si", "Si", "Si", "Ge", "Si", "Ge", "Ge", "Si", "Si", "Ge", "Ge", "Si", "Ge", "Ge", "Si", "Ge", "Si", "Ge", "Si", "Ge", "Ge", "Ge", "Ge", "Si", "Ge", "Ge", "Si", "Si", "Ge", "Si", "Ge", "Ge", "Si", "Ge", "Ge", "Si", "Si", "Ge", "Si", "Ge", "Si", "Ge", "Ge", "Si", "Ge"], "positions_A": [[7.991, 7.985, 0.688], [1.994, 7.989, 2.113], [1.993, 2.002, 3.517], [7.992, 1.999, 4.938], [7.991, 7.989, 6.349], [1.999, 7.989, 7.763], [1.998, 1.998, 9.175], [7.991, 1.997, 10.588], [7.99, 7.991, 12.0], [1.999, 7.991, 13.411], [1.995, 1.985, 14.842], [7.985, 1.963, 16.257], [7.985, 4.004, 0.678], [1.996, 3.997, 2.096], [1.999, 5.989, 3.519], [7.992, 5.991, 4.934], [7.991, 3.996, 6.351], [1.998, 3.995, 7.762], [1.999, 5.991, 9.177], [7.991, 5.99, 10.591], [7.993, 3.992, 12.005], [1.991, 3.992, 13.433], [1.992, 6.002, 14.833], [7.985, 6.024, 16.252], [3.996, 8.01, 0.708], [5.998, 7.989, 2.113], [5.998, 1.999, 3.521], [3.995, 1.999, 4.929], [3.995, 7.991, 6.346], [5.992, 7.989, 7.763], [5.992, 1.998, 9.177], [3.994, 2.0, 10.591], [3.995, 7.99, 11.999], [5.991, 7.991, 13.411], [5.994, 1.992, 14.832], [3.999, 1.993, 16.25], [4.002, 3.98, 0.686], [5.995, 3.998, 2.108], [5.992, 5.992, 3.523], [3.995, 5.991, 4.935], [3.995, 3.994, 6.347], [5.992, 3.995, 7.762], [5.991, 5.99, 9.178], [3.994, 5.988, 10.594], [3.992, 3.993, 12.015], [5.998, 3.992, 13.421], [5.997, 5.996, 14.823], [3.999, 5.994, 16.23], [7.966, -0.003, 17.649], [1.966, 7.968, 19.019], [1.989, 1.987, 20.441], [7.982, 1.964, 21.792], [7.989, 7.976, 23.111], [1.963, 7.968, 24.461], [1.957, 1.957, 25.849], [7.98, 1.963, 27.235], [7.989, 3.995, 17.628], [1.985, 4.016, 19.052], [1.965, 6.003, 20.406], [7.983, 6.029, 21.73], [7.958, 4.012, 23.081], [1.984, 4.018, 24.488], [1.987, 6.032, 25.815], [7.981, 6.029, 27.174], [4.021, 7.98, 17.657], [6.024, 7.969, 19.008], [6.003, 1.955, 20.409], [4.004, 1.984, 21.766], [3.995, 0.017, 23.142], [6.026, 7.968, 24.458], [6.033, 1.989, 25.817], [4.004, 1.983, 27.208], [3.995, 4.003, 17.65], [6.004, 4.017, 19.05], [6.028, 6.034, 20.374], [4.004, 6.009, 21.71], [4.027, 3.98, 23.111], [6.006, 4.017, 24.485], [6.002, 6.002, 25.785], [4.003, 6.011, 27.142], [7.958, 0.013, 28.58], [1.961, 7.966, 29.951], [1.994, 1.993, 31.36], [7.987, 1.996, 32.707], [7.99, 3.981, 28.548], [1.988, 4.022, 29.971], [1.961, 6.0, 31.336], [7.988, 5.998, 32.668], [4.029, 7.972, 28.611], [6.03, 7.967, 29.961], [5.999, 1.969, 31.34], [4.001, 1.989, 32.699], [3.995, 4.016, 28.568], [6.002, 4.022, 29.97], [6.031, 6.023, 31.317], [4.0, 6.006, 32.646]]}, "run_times": ["r²SCAN+rVV10 relaxation of a strained layer in VASP, 2 runs (4 to 32 atoms): 76 to 1,767 s each on 16 vCPUs (AMD EPYC, Intel Xeon).", "r²SCAN and HSE06 levels of a strained layer in VASP, 2 runs (4 to 32 atoms): 237 to 1,515 s each on 16 vCPUs (Intel Xeon).", "r²SCAN levels of a strained layer, without and with spin–orbit coupling, in VASP, 2 runs (4 to 32 atoms): 44 to 727 s each on 16 vCPUs (AMD EPYC).", "r²SCAN relaxation of the superlattice in VASP (96 atoms): 1,381 s on 60 vCPUs (Intel Xeon)."]}